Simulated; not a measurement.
{"formula": "TiTeSe4", "space_group": "C2/m", "property": "orbital make-up of the electronic states", "method": {"name": "r²SCAN+rVV10, with Löwdin's projections of the states", "program": "our DFT code", "known_error": "In our tests on 61 crystals, our DFT code and VASP agreed within 0.05 eV on a centre and 1 point on a share nine times in ten, but another choice of orbitals often changes a share by 10 to 60% of itself, and typically moves a centre by 0.1 eV, or by 0.3 for an early metal's d and 0.7 for a metal's p."}, "notes": ["Our DFT code projects the states on free atoms' orbitals, made orthogonal by Löwdin's method, and our own script averages over energy, so counts and shares are approximate.", "A shell's centre is the mean energy of the middle 80% of its filled states, over all its element's atoms, and its marks are the means around their 10% and 90% points. Its count includes its share of the bonds, so a formally empty shell has one too.", "Energies are from the valence-band top, and states are counted down to −17 eV. A shell may have gaps between its marks, so its centre is a mean and needn't be a level. Weight in a distant band can pull a mark far out, and the centre too.", "The shares of the highest filled and the lowest empty state are means over any states that are degenerate with them. Those within 0.3 eV can differ, since a flatter band nearby can outweigh that state.", "The rest of the states lies in shells that aren't named, such as most elements' outer s, or in no orbital, as between the atoms. Most metals' empty p shells aren't projected on, so their neighbours' counts and shares take in part of that weight.", "These states are calculated without spin–orbit coupling, which would split Se 4p and Te 5p."], "caution": "The crystal's structure or ground state is in some doubt; see the notes after the results.", "values": {"filled_shells": {"Ti 3d": {"electrons_per_atom": 2.6, "centre_eV": -2.91, "lower_mark_eV": null, "upper_mark_eV": -1.2}, "Te 5s": {"electrons_per_atom": 1.9, "centre_eV": -12.12, "lower_mark_eV": -15.6, "upper_mark_eV": -3.8}, "Te 5p": {"electrons_per_atom": 3.2, "centre_eV": null, "lower_mark_eV": null, "upper_mark_eV": -3.3}, "Se 4p": {"electrons_per_atom": 4.5, "centre_eV": -3.03, "lower_mark_eV": -5.5, "upper_mark_eV": -1.3}}, "shares_within_0.3_eV_of_the_valence_band_top_percent": {"Se 4p": 67, "Ti 3d": 15, "Te 5s": 12, "Te 5p": 3, "the rest": 3}, "shares_within_0.3_eV_of_the_conduction_band_bottom_percent": {"Ti 3d": 80, "Te 5p": 9, "Se 4p": 7, "the rest": 3}, "shares_of_the_highest_filled_state_percent": {"Se 4p": 82, "Te 5s": 15, "the rest": 3}, "shares_of_the_lowest_empty_state_percent": {"Ti 3d": 87, "Se 4p": 6, "the rest": 7}}, "structure": {"cell": {"a": 12.516, "b": 3.731, "c": 6.668, "beta": 99.5}, "sites": [["Ti", "2a", 0, 0, 0], ["Te", "2d", 0, 0.5, 0.5], ["Se", "4i", 0.1273, 0, 0.3449], ["Se", "4i", 0.3795, 0, 0.1154]], "relaxed_in": "r²SCAN+rVV10", "starting_structure": "a calculated one from the Open Quantum Materials Database"}, "ground_state": {"method": "r²SCAN+rVV10", "program": "our DFT code", "energy_above_hull_meV_per_atom": 32, "magnetic_order": "none"}, "notes_on_the_results": {"notes": ["Part of Te 5p lies far down, among the s bands, which pull its lower mark down to −11.9 eV, and can pull its centre too, which comes out at −5.71 eV, so neither is given as a value.", "Part of Ti 3d lies far down, among the s bands, which pull its lower mark down to −7.3 eV, so that isn't given as a value.", "The remaining notes are on the crystal's structure and ground state.", "The crystal's relaxation began in space group P-1 with 6 atoms in the primitive cell, and ended within 0.03 Å of the higher symmetry of space group C2/m.", "Another structure of this formula, one built by analogy in space group P2/m, lies 6 meV per atom below the crystal.", "In r²SCAN+rVV10, a gap as narrow as this crystal's is often half the real one, or less."]}, "run_times": {"this_property": ["Our DFT code, r²SCAN+rVV10 single point with density of states (6 atoms, 320 k-points, 2,304-point k-mesh for the density of states): 29 s on 16 vCPUs (AMD EPYC)."]}}